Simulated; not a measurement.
{"series": "HfO2 with 2 Ca on cation sites and 2 anion vacancies, in a cell of 32 formula units, as a (111) film", "what_changes": "the strain", "about": "These values are gathered from the members' own records, and the series may have further members that aren't given here. A pair of members is compared in the methods that have both. The methods disagree on it if two put it in opposite orders, each by more than any stated margin, and it's otherwise too close to tell if one is within that margin. Signs are counted likewise. A percentage is null where the mean size is within the margin. Agreement between methods doesn't show that they're right.", "quantities": [{"quantity": "the tetragonal (P4₂/nmc) phase's energy over that of the polar phase in the film's named orientation, in meV per formula unit"}, {"quantity": "the best-oriented polar phase's energy over that of the polar phase in the film's named orientation, in meV per formula unit"}, {"quantity": "the polar phase's gap, in eV", "methods_and_checks": ["DFT, from structures that the learned potential PET-MAD proposed. Each semilocal functional has its own relaxations, and any other method is a single point on those of r²SCAN+rVV10. A film is a bulk cell, strained from its own composition's stress-free polar phase. The gap counts a defect's level. The nearest checks against measurements follow. The HSE06 gap, against a film of Hf0.5Zr0.5O2: 6% too high on 1 value (mark 10%). This met our marks."], "agreement": {"margin": 0.03, "all methods": {"on_each_pair's_order": {"agree": 2, "disagree": 0, "too_close_to_tell": 1}}}}, {"quantity": "the barrier to uniform reversal by the tetragonal structure, in meV per formula unit"}, {"quantity": "the barrier to uniform reversal across the cation planes, in meV per formula unit"}, {"quantity": "the barrier on the lowest free path found, in meV per formula unit"}, {"quantity": "the polarisation that reverses by the tetragonal structure, in μC/cm²", "methods_and_checks": ["DFT, from structures that the learned potential PET-MAD proposed. Each semilocal functional has its own relaxations, and any other method is a single point on those of r²SCAN+rVV10. A film is a bulk cell, strained from its own composition's stress-free polar phase. The nearest checks against measurements follow, for r²SCAN+rVV10. The polarisation by the tetragonal route, against spontaneous ones inferred from Y-doped HfO2 films: 12% off on 3 values (mark 20%). This met our marks. That polarisation, against √3 times the remanent one of (111) HfO2 films with Ce, Y or Zr: 2.1 times as large on 5 values (mark 20%); the changes are 46% off; 2 of 2 go the right way. This missed our marks. A remanent value counts only the part of a film that is polar and switches."], "agreement": {"margin": 0.3, "all methods": {"on_each_pair's_order": {"agree": 3, "disagree": 0}}}}, {"quantity": "the polarisation that reverses across the cation planes, in μC/cm²", "methods_and_checks": ["DFT, from structures that the learned potential PET-MAD proposed. Each semilocal functional has its own relaxations, and any other method is a single point on those of r²SCAN+rVV10. A film is a bulk cell, strained from its own composition's stress-free polar phase. The nearest checks against measurements follow, for r²SCAN+rVV10. The polarisation by the tetragonal route, against spontaneous ones inferred from Y-doped HfO2 films: 12% off on 3 values (mark 20%). This met our marks. That polarisation, against √3 times the remanent one of (111) HfO2 films with Ce, Y or Zr: 2.1 times as large on 5 values (mark 20%); the changes are 46% off; 2 of 2 go the right way. This missed our marks. A remanent value counts only the part of a film that is polar and switches."], "agreement": {"margin": 0.3, "all methods": {"on_each_pair's_order": {"agree": 3, "disagree": 0}}}}]}